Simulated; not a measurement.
{"conductor": "Al (fcc)", "space_group": "Fm-3m (225)", "shape": "a free-standing wire along [110]", "atoms_in_the_bare_cut's_repeat": "Al3", "nominal_diameter_nm_at_r²SCAN's_lattice": 0.46, "series": ["The wires of Al (fcc) along [110]"], "about": "The ballistic conductance counts the channels that are open along the current, with the atoms at rest. It's the most that this perfect periodic structure could pass, with ideal contacts, and isn't a resistivity: a real line conducts far less once it's longer than a mean free path, and roughness can scatter its surface's states most.", "method": "Plane-wave PAW DFT in VASP, in r²SCAN, PBEsol and RPBE, at 450 eV, with the datasets Al, about 11 Å of vacuum and no dipole correction. The structure is r²SCAN's, and in PBEsol and RPBE it's scaled evenly to that method's own bulk volume, without being relaxed again. The self-consistent run, which gives the work function, has a Gaussian smearing of 0.06 eV, and k-points that span 60 Å or more. In its fixed potential we took the bands and their slopes at 111 k-points in r²SCAN, on a mesh that is 9 times as fine near the Fermi level. Our own script then continued each level linearly across its cell of that mesh, found the chemical potential at 300 K, and averaged the number of open channels over the electrons' energies. The bulk's values are calculated likewise, along the same direction. The nominal diameter and cross-section are those of a cylinder that holds the conductor's atoms at the bulk's mean volume for an atom. The excess energy is at 0 K, over as much of the bulk crystal as its atoms make. 1 fΩ m² is 10⁻¹⁵ Ω m², and one quantum is 77.5 µS.", "structure_found_by": "Of the round cuts of about this diameter through the crystal, we took the one that breaks the fewest bonds for its girth, by a count of bonds and not by DFT. It keeps r²SCAN's bulk lattice along its axis, in the shortest repeat. PBEsol relaxed all its atoms, both as cut and from a shaken start with no symmetry. The shaken one ended no lower, to within 4 meV, so r²SCAN then relaxed the other. Longer repeats and other packings weren't searched, so it needn't be the lowest form, and a real wire might reconstruct or break up. r²SCAN's relaxation has 0.1 eV of smearing, and k-points that span 40 Å or more. With those it also tried a start with parallel moments and one with mixed signs. No moment of 0.1 μB stayed that lowers the cell by 3 meV, so the final runs start with no spin. r²SCAN was also searched again with its final run's settings, from parallel and mixed moments, and the lowest settled state is taken if it's over 3 meV lower, in that method alone and with no further relaxation.", "tests": "Our sums gave free electrons' exact conductance within 1% in one, two and three dimensions, but they can miscount at a node or a small gap, usually upwards, unless the mesh there is very fine. Several metals' bulk conductances are within about 1% of those that a second code, our DFT code, gave by another method, and CoSi's and CuAl2's within 3%. A finer mesh moved most tested bulks' by at most about 1%. In six wires, of Cu, Ru, Mo, NiAl, CoSi and NbAs, a cutoff of 600 eV, 5 Å more vacuum or denser k-points in the self-consistent run moved r²SCAN's conductance by at most 1.3%, its excess energy by 0.2% and its work function by 0.09 eV (2%). Two other settings matter more. ", "lab_check": "The conductance hasn't been checked against measurements. The work functions missed our check, on 24 clean faces of ten elements, in films of 1.5 nm or more, against Derry, Kern and Worth's recommended values (as arXiv:1902.07811 quotes them). On average r²SCAN's were 0.28 eV (5.9%) off, PBEsol's 0.20 eV (4.2%) and RPBE's 0.41 eV (8.7%), mostly too low, where our mark was 5%. Their changes between faces were 38 to 43% off, against a mark of 35%, though about 89% had the right sign.", "results": {"r²SCAN": {"ballistic_conductance_along": {"[110]": {"in_quanta_of_2e2_over_h": 4.07, "per_area_of_the_cross_section_per_fOhm_m2": 1.87, "the_bulk's_per_fOhm_m2": 1.37, "over_the_bulk's": 1.36, "quanta_with_the_chemical_potential_shifted_by_eV": {"-0.2": 4.91, "-0.1": 4.74, "+0.2": 3.29}, "conductivity_over_the_bulk's_if_all_states_had_one_lifetime": 0.732}}, "the_bulk's_density_of_states": 0.375, "work_function_eV": 4.55, "excess_energy_eV_per_atom": 1.163, "excess_energy_per_nominal_surface_J_m2": 1.36}, "PBEsol": {"lengths_scaled_by": 1.0072, "ballistic_conductance_along": {"[110]": {"in_quanta_of_2e2_over_h": 4.98, "per_area_of_the_cross_section_per_fOhm_m2": 2.26, "the_bulk's_per_fOhm_m2": 1.46, "over_the_bulk's": 1.55, "quanta_with_the_chemical_potential_shifted_by_eV": {"-0.2": 4.65, "-0.1": 5.11, "+0.1": 4.57, "+0.2": 3.88}, "conductivity_over_the_bulk's_if_all_states_had_one_lifetime": 0.931}}, "density_of_states_at_the_chemical_potential_per_eV_and_atom_of_the_conductor": 0.939, "the_bulk's_density_of_states": 0.405, "work_function_eV": 4.48, "excess_energy_eV_per_atom": 1.209, "excess_energy_per_nominal_surface_J_m2": 1.4}, "RPBE": {"lengths_scaled_by": 1.0187, "ballistic_conductance_along": {"[110]": {"in_quanta_of_2e2_over_h": 5.0, "per_area_of_the_cross_section_per_fOhm_m2": 2.21, "the_bulk's_per_fOhm_m2": 1.44, "over_the_bulk's": 1.53, "quanta_with_the_chemical_potential_shifted_by_eV": {"-0.2": 4.74, "-0.1": 4.99, "+0.1": 4.95, "+0.2": 3.91}, "conductivity_over_the_bulk's_if_all_states_had_one_lifetime": 0.95}}, "density_of_states_at_the_chemical_potential_per_eV_and_atom_of_the_conductor": 0.961, "the_bulk's_density_of_states": 0.411, "work_function_eV": 4.38, "excess_energy_eV_per_atom": 0.993, "excess_energy_per_nominal_surface_J_m2": 1.12}}, "agreement_on_the_conductance_per_area": {"[110]": {"range_across_methods_as_percent_of_their_mean": 18, "it_is": "above the bulk's in every method"}}, "inside_the_wire": {"about": "In r²SCAN. The shares of the conductance along [110] weigh each state by its projections on the atoms' spheres, which favour d orbitals.", "a_bond_joins_atoms_of_the_ideal_cut_within_A": 3.38, "percent_of_the_bulk's_bonds_lost": 56, "mean_change_in_a_bond's_length_percent": -1.0, "widest_distance_across_between_nuclei_A": 2.7, "percent_of_atoms_that_lost_a_bond": 100, "percent_of_the_conductance_on_those": 100}, "structure_in_r²SCAN": {"repeat_A": [[2.8202, 0.0, 0.0]], "currents'_directions": {"[110]": [1.0, 0.0, 0.0]}, "atoms_A": [["Al", 0.0, 2.444, 5.341], ["Al", 1.41, 4.852, 5.376], ["Al", 1.41, 3.279, 7.6]]}, "run_times": ["r²SCAN relaxation of a bulk crystal, in VASP, 2 runs (1 atoms): 12 to 28 s each on 16 vCPUs (AMD EPYC).", "r²SCAN bands of a bulk crystal, in VASP (1 atoms): 173 s on 16 vCPUs (AMD EPYC).", "PBEsol relaxation of a bulk crystal, in VASP, 2 runs (1 atoms): 6 to 7 s each on 16 vCPUs (AMD EPYC).", "PBEsol bands of a bulk crystal, in VASP (1 atoms): 65 s on 16 vCPUs (AMD EPYC).", "RPBE relaxation of a bulk crystal, in VASP, 2 runs (1 atoms): 6 to 8 s each on 16 vCPUs (AMD EPYC).", "RPBE bands of a bulk crystal, in VASP (1 atoms): 56 s on 16 vCPUs (AMD EPYC).", "PBEsol relaxation of a wire, in VASP, 2 runs (3 atoms): 13 to 65 s each on 16 vCPUs (AMD EPYC).", "r²SCAN relaxation of a wire, in VASP (3 atoms): 33 s on 16 vCPUs (Intel Xeon).", "r²SCAN single point of a wire, in VASP, 4 runs (3 atoms): 32 to 109 s each on 16 vCPUs (AMD EPYC).", "r²SCAN bands of a wire, in VASP (3 atoms): 197 s on 16 vCPUs (AMD EPYC).", "r²SCAN single point of a bulk crystal, in VASP (1 atoms): 85 s on 16 vCPUs (AMD EPYC).", "PBEsol bands of a wire, in VASP (3 atoms): 67 s on 16 vCPUs (Intel Xeon).", "PBEsol single point of a bulk crystal, in VASP (1 atoms): 26 s on 16 vCPUs (AMD EPYC).", "RPBE bands of a wire, in VASP (3 atoms): 99 s on 16 vCPUs (AMD EPYC).", "RPBE single point of a bulk crystal, in VASP (1 atoms): 42 s on 16 vCPUs (AMD EPYC)."]}